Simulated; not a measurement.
{"formula": "MgPd4Bi", "space_group": "C2/m", "property": "electric field gradients and quadrupole couplings", "method": {"name": "r²SCAN", "program": "our DFT code", "known_error": "In our tests on 74 crystals, 83 quadrupole couplings of various elements lay typically 10% from the measured ones, and within 25% four times in five, though small ones can be far off."}, "notes": ["The gradients are for atoms at rest. Vzz is the tensor's principal value of largest size. A coupling is the size of eQVzz/h, for the isotope's tabulated quadrupole moment Q (Stone, IAEA, INDC(NDS)-0833, 2021, and for Bi arXiv:2503.19488). A site's number counts its element's sites in the structure's order. The gradients are calculated with harder PAW data than usual, which can change the gradients at elements other than Bi by about a tenth.", "Spin–orbit coupling is left out, which can move the gradients at and beside Bi. In our tests it moved some heavy elements' by next to nothing, and Bi's in Bi₂Se₃ by over half."], "caution": "Some of these results are doubtful; see the notes after them.", "structure": {"cell": {"a": 9.273, "b": 3.817, "c": 6.08, "beta": 109.9}, "sites": [["Mg", "2a", 0, 0, 0], ["Pd", "4i", 0.3329, 0, 0.1576], ["Pd", "4i", 0.3366, 0, 0.6839], ["Bi", "2c", 0, 0, 0.5]], "relaxed_in": "r²SCAN", "starting_structure": "a calculated one from the Alexandria database"}, "values": {"sites": {"Mg": {"Vzz_1e21_V_per_m2": 1.2, "asymmetry": 0.37, "isotope": "25Mg", "quadrupole_coupling_size_MHz": 5.78, "highest_NQR_line_MHz": 1.69}, "Pd1": {"Vzz_1e21_V_per_m2": -2.68, "asymmetry": 0.9, "isotope": "105Pd", "quadrupole_coupling_size_MHz": 42.8, "highest_NQR_line_MHz": 11.5}, "Pd2": {"Vzz_1e21_V_per_m2": 2.08, "asymmetry": 0.48, "isotope": "105Pd", "quadrupole_coupling_size_MHz": 33.2, "highest_NQR_line_MHz": 9.56}, "Bi": {"Vzz_1e21_V_per_m2": 5.63, "asymmetry": 0.54, "Vzz_axis": "along b", "isotope": "209Bi", "quadrupole_coupling_size_MHz": 57.5, "highest_NQR_line_MHz": 9.35}}}, "ground_state": {"method": "r²SCAN", "program": "our DFT code", "energy_above_hull_meV_per_atom": 61, "magnetic_order": "none"}, "notes_on_the_results": {"notes": ["At Bi, a coarser mesh of k-points changes the gradient by 10%.", "By Löwdin's projections, Bi's p orbital along the axis of Vzz holds 1.05 electrons, and the two across it 1.14 each on average. These counts move charge from anions to cations, so they compare only between sites with like neighbours, and to about 0.03 electron. In our tests an imbalance of under 0.2 electron followed the gradient poorly.", "The gradient at Pd1 and Pd2 is what is left of large parts that cancel. In our repeats of gradients over 0.3 × 10²¹ V/m² that passed our other checks, our DFT code's and VASP's sizes differed by over a quarter at 3 of 36 sites of Pd and 12 of 55 of Pt.", "At Mg, Pd1 and Pd2, a coarser mesh of k-points may change the gradient by up to a quarter, or by 0.04 × 10²¹ V/m² where it is small.", "Where the asymmetry is near 1, Vzz's sign and axis say little."]}, "run_times": {"this_property": ["Our DFT code, r²SCAN single point with electric field gradients, 2 runs (6 atoms, 800 eV cutoff): 20 s (1,944 k-points) and 62 s (4,200 k-points) on 16 vCPUs.", "Our DFT code, r²SCAN single point (6 atoms, 864 k-points): 62 s on 4 vCPUs (Intel Xeon).", "Together these used 26 vCPU-minutes."]}}